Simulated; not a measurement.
{"formula": "Al2GeO5", "space_group": "P-1", "property": "point defect", "of": {"defect": "interstitial Ge"}, "method": {"name": "DD-RSH-CAM supercell at one k-point, with the atoms held where r²SCAN left them after a search in PBEsol, and corrected for its size", "program": "VASP 6.6.1, with our DFT code for the band gap and the permittivities, and pydefect 0.10.1 for the correction"}, "notes": ["Charges from +4 to 0 were calculated, in a supercell of 96 atoms whose images lie 9.8 Å apart. There, at one mean-value k-point, away from Γ, VASP relaxed 19 defect structures with PBEsol, and then, with r²SCAN, the best at each charge that the defect held. A relaxation stops, often at its first step in the second functional, once it is predicted to gain under 4 meV more in the first or 8 meV in the second, and that gain is counted. One that runs out of steps may have up to 50 meV left. The size correction (after Kumagai and Oba) uses a static permittivity of 8.0 to 9.1 by axis.", "Only its likeliest places were calculated, so a lower one may have been missed. Only the nearest neighbours are listed, so longer bonds may be left out.", "In our tests on nine oxides of Zn, Cd or main-group metals, DD-RSH-CAM's gap was always wider than the measured one, by 0.7 eV on average. So this gap may be too wide, and levels may lie nearer one edge or both than is given.", "The remaining notes are on the crystal's structure and ground state.", "The gap in r²SCAN is typically 20 to 30% too narrow, by our tests."], "caution": "Some of these results are doubtful; see the notes after them.", "structure": {"cell": {"a": 5.641, "b": 7.262, "c": 8.03, "alpha": 73.91, "beta": 89.86, "gamma": 78.86}, "sites": [["Al", "2i", 0.0446, 0.3177, 0.2971], ["Al", "2i", 0.1409, 0.9025, 0.3898], ["Al", "2i", 0.3392, 0.1078, 0.0885], ["Al", "2i", 0.4484, 0.7083, 0.6974], ["Ge", "2i", 0.2059, 0.7015, 0.066], ["Ge", "2i", 0.309, 0.2944, 0.6679], ["O", "2i", 0.048, 0.2918, 0.0597], ["O", "2i", 0.0583, 0.2833, 0.5475], ["O", "2i", 0.1367, 0.8826, 0.631], ["O", "2i", 0.1639, 0.8989, 0.159], ["O", "2i", 0.2519, 0.5117, 0.7326], ["O", "2i", 0.258, 0.4882, 0.2438], ["O", "2i", 0.3215, 0.1185, 0.3183], ["O", "2i", 0.3732, 0.1029, 0.8625], ["O", "2i", 0.4425, 0.7256, 0.4607], ["O", "2i", 0.4465, 0.7171, 0.9284]], "relaxed_in": "r²SCAN", "starting_structure": "a guess, made by putting other elements into another crystal's structure, and relaxing or resizing it with learned potentials"}, "values": {"host_band_gap_eV": 8.12, "stable_charges": [4, 2, 0], "further_charges_may_be_stable": true, "transition_levels": [{"charges": "+4/+2", "above_valence_band_eV": 4.73, "below_conduction_band_eV": 3.39}, {"charges": "+2/0", "above_valence_band_eV": 6.19, "below_conduction_band_eV": 1.93}]}, "ground_state": {"method": "r²SCAN", "program": "our DFT code", "energy_above_hull_meV_per_atom": 0, "magnetic_order": "none"}, "notes_on_the_results": {"notes": ["VASP then ran DD-RSH-CAM on five of the defect's structures and on the perfect cell, with the atoms held. Those are the states that were stable in r²SCAN or might become so, and the hybrid hasn't tested any other charge. The valence-band top is the perfect cell's highest level, moved by r²SCAN's step from its k-point to the true top, and the gap of 8.1 eV is DD-RSH-CAM's by our DFT code. DD-RSH-CAM's share of exact exchange falls from 100% at short range to 32% at long range, which is the inverse of the crystal's electronic permittivity, and is half way between at 0.3 Å.", "As the Fermi level rises through the gap, the defect's charge goes from +4 to +2, then 0. (+4/+2) lies 4.73 eV above the valence-band top and 3.39 eV below the conduction-band bottom. It takes more than one electron at once (negative U), and there the charge +3 lies 0.35 eV higher. (+2/0) lies 6.19 eV above the valence-band top and 1.93 eV below the conduction-band bottom. It takes more than one electron at once (negative U), and there the charge +1 lies 0.11 eV higher. No negative state was found to be stable in the gap.", "Counting from the valence-band top, the study from r²SCAN's energies, in HSE06's gap of 6.0 eV, has (+4/+2) at 3.30 eV; (+2/0) at 4.57 eV. That puts (+4/+2) 2.74 eV and (+2/0) 1.47 eV below HSE06's conduction-band bottom.", "At a charge of +2, it has 5 O at 1.87 to 2.25 Å, and one Ge atom has moved 1.6 Å away from it. At a charge of 0, it has 4 O at 1.89 to 2.25 Å, and one Ge atom has moved 1.4 Å away from it. At a charge of +4, it has 6 O at 1.80 to 2.00 Å, and one Ge atom has moved 1.5 Å away from it.", "At a charge of +3, DD-RSH-CAM leaves a force of 1.0 eV/Å, net of any in the perfect cell, on an atom of a localised state that misses being stable by 0.35 eV, so that state might gain up to some tenths of an eV by relaxing.", "No run was made at a negative charge, since the search stops where PBEsol shows no level of the defect's own for more electrons, so such a state isn't ruled out."], "on_the_method": {"known_error": "This sort of defect wasn't checked systematically, but donors' levels deeper than 0.1 eV were 0.4 eV from measured ones on average, and anion vacancies' 0.2 eV."}}, "run_times": {"this_property": ["Our DFT code, r²SCAN DFPT permittivity and Born charges with their ground state (32 atoms, 36 k-points, further k-points of its own for the field's response): 37 s on 16 vCPUs (AMD EPYC).", "Our DFT code, RPA@r²SCAN dielectric matrix at one q-point with its ground state (32 atoms, 2 k-points, 1,292 empty bands, 150 eV screening cutoff): 30 s on 16 vCPUs (Intel Xeon).", "Our DFT code, DD-RSH-CAM single point (32 atoms, 18 k-points): 1.8 min on 16 vCPUs (Intel Xeon).", "Our DFT code, DD-RSH-CAM's screened stand-in single point with band energies (32 atoms, 18 k-points, bands at 1 k-point): 3.3 min on 16 vCPUs (Intel Xeon).", "Our DFT code, r²SCAN single point (32 atoms, 36 k-points): 13 s on 16 vCPUs (Intel Xeon).", "Our DFT code, HSE06 single point with band energies (32 atoms, 18 k-points, bands at 1 k-point): 76 s on 16 vCPUs (Intel Xeon).", "Our DFT code, r²SCAN single point with band energies (32 atoms, 60 k-points, bands at 4 k-points): 10 s on 16 vCPUs (Intel Xeon).", "Our DFT code, r²SCAN DFPT Γ-point phonons, permittivity and Born charges with their ground state (32 atoms, 36 k-points, further k-points of its own for the field's response): 1.8 min on 16 vCPUs (AMD EPYC).", "pydefect, finite-size charge corrections, 22 runs: 2 to 4 s each on 4 vCPUs, summing to 48 s.", "Its runs, timed or not, include those on the perfect crystal, and the semilocal search for the defect's structures."]}}